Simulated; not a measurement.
{"formula": "Sr8Rh3IrO16", "space_group": "I-4", "property": "magnetic moments under pressure", "method": {"name": "r²SCAN, from cells of slightly less and more volume with the shape and atoms relaxed, at 0 K", "program": "dft", "known_error": "In our tests of r²SCAN on three strongly magnetic metals, the net moment's fall with pressure was within 12% of the measured one in two of them, but three times too small in YFe₂, and in 29 crystals whose d ln m/d ln V was 1 or more, another meta-GGA found no magnetic order in half, and typically differed by a factor of two in the rest."}, "notes": ["The values leave out spin–orbit coupling.", "The remaining notes are on the crystal's structure and ground state.", "Without a U, r²SCAN can turn an insulating oxide or halide with moments into a metal.", "The magnetic orders were compared without spin–orbit coupling, which is strong on Rh and Ir, and can change which is lowest.", "r²SCAN can give a metal moments that are too large, or that the real one lacks, and can choose the wrong order."], "caution": "The crystal's structure or ground state is in some doubt; see the notes after the results.", "values": {"log_moment_slope_with_log_volume": 0.11, "hydrostatic_bulk_modulus_GPa": 133}, "structure": {"cell": {"a": 5.459, "c": 25.865}, "sites": [["Sr", "4e", 0, 0, 0.1746], ["Sr", "4e", 0, 0, 0.3254], ["Sr", "4f", 0, 0.5, 0.0735], ["Sr", "4f", 0, 0.5, 0.5727], ["Rh", "2a", 0, 0, 0], ["Rh", "2b", 0, 0, 0.5], ["Rh", "2c", 0, 0.5, 0.25], ["Ir", "2d", 0, 0.5, 0.75], ["O", "4e", 0, 0, 0.0799], ["O", "4e", 0, 0, 0.4201], ["O", "4f", 0, 0.5, 0.1695], ["O", "4f", 0, 0.5, 0.6718], ["O", "8g", 0.1926, 0.1981, 0.75], ["O", "8g", 0.201, 0.299, 0]], "relaxed_in": "r²SCAN", "starting_structure": "a guess, made by putting other elements into another crystal's structure, and relaxing or resizing it with learned potentials"}, "ground_state": {"method": "r²SCAN", "program": "dft", "energy_above_hull_meV_per_atom": 0, "magnetic_order": "ferromagnetic", "kind_of_order_is_decided_in_this_method": false}, "notes_on_the_results": {"notes": ["With 2% less and more volume (steps of 0.02 in ln V), and the shape and atoms relaxed, in the same magnetic order, the pressure changes by +2.77 and −2.57 GPa, which is a bulk modulus of 133 GPa. Each 1% of volume changes a by 0.35% and c by 0.30%.", "The integral of the spin density's size, which is 0.15 μB per atom, changes by −0.20% when squeezed and by +0.24% when stretched, so d ln m/d ln V is 0.11. The net moment doesn't change.", "The remaining notes are on the crystal's structure and ground state.", "The magnetic order is undecided, since the lowest states are too close to rank with confidence.", "The Rh and Ir ions lie on a symmetry axis and, by a rough count from the net moment, may have their d level partly filled. Uniform strains that split it led to no clearly lower state, but no run started from a Jahn–Teller distortion that alternates from ion to ion. So r²SCAN could have missed a gap that needs such a distortion, or an order of the orbitals or charges.", "Spin–orbit coupling takes the ground state's largest spin moment from 0.72 to 0.45 μB."]}, "run_times": {"this_property": ["r²SCAN relaxation in a fixed cell, 7 runs (28 atoms, 243 k-points, spin-polarised): from 77 s (3 steps) to 7.1 min (5 steps) on 16 vCPUs, summing to 31 min."]}}